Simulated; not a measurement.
{"formula": "Ag2MgSiSe4", "space_group": "I-42m", "property": "point defect", "of": {"defect": "Si vacancy"}, "method": {"name": "r²SCAN+rVV10 supercell at one k-point, searched from several starting structures in PBEsol, corrected for its size, and set against HSE06's band edges", "program": "VASP 6.6.1, with our DFT code for the band edges and the permittivity, and pydefect 0.10.1 for the correction"}, "notes": ["Charges from +2 to −4 were calculated, in a supercell of 48 atoms whose images lie 10.9 Å apart. There, at one mean-value k-point, away from Γ, VASP relaxed 43 defect structures with PBEsol, and then, with r²SCAN+rVV10, the best at each charge that the defect held. A relaxation stops, often at its first step in the second functional, once it is predicted to gain under 4 meV more in the first or 8 meV in the second, and that gain is counted. One that runs out of steps may have up to 50 meV left. The size correction (after Kumagai and Oba) uses a static permittivity of 8.4 to 8.6 by axis.", "The remaining notes are on the crystal's structure and ground state.", "r²SCAN+rVV10 puts Cu's and Ag's filled d levels too high, so such a compound's gap is typically 0.6 to 1.1 eV too narrow, and can close."], "caution": "Some of these results are doubtful; see the notes after them.", "structure": {"cell": {"a": 5.743, "c": 12.034}, "sites": [["Ag", "4d", 0, 0.5, 0.25], ["Mg", "2a", 0, 0, 0], ["Si", "2b", 0, 0, 0.5], ["Se", "8i", 0.2267, 0.2267, 0.3874]], "relaxed_in": "r²SCAN+rVV10", "starting_structure": "a calculated one, made by putting other elements into a structure from the Materials Project or the Crystallography Open Database and relaxing it with the learned potential PET-OMat"}, "values": {"stable_charges": null, "transition_levels": null, "formation_energy_with_fermi_level_at_valence_band_top_eV": null, "formation_energy_with_fermi_level_in_mid_gap_eV": null}, "ground_state": {"method": "r²SCAN+rVV10", "program": "our DFT code", "energy_above_hull_meV_per_atom": 55, "magnetic_order": "none"}, "notes_on_the_results": {"notes": ["The band edges are HSE06's, by our DFT code, 1.8 eV apart. Aligned by the mean electrostatic potential, HSE06's valence-band top lies 0.39 eV below r²SCAN+rVV10's, and its conduction-band bottom 0.22 eV above r²SCAN+rVV10's, whose gap is 1.21 eV with the supercell's settings. Unless it is said below, a deep level stays put while those edges move, so its depth changes by that edge's shift.", "The defect's levels aren't settled, since at a charge of +1 the whole cell rearranged. Started from the same rearrangement, the perfect supercell gains nothing that matters in PBEsol, so the rearrangement is the defect's own, and reaches too far for this cell.", "The study goes on without counting those runs of the defect, so none of the numbers below is settled. As the Fermi level rises through the gap, the defect's charge goes from +2 to 0, then −1, then −2, then −3. (+2/0) lies 0.45 eV above the valence-band top and 1.38 eV below the conduction-band bottom. It takes more than one electron at once (negative U), and there the charge +1 lies 0.10 eV higher. (0/−1) lies 0.75 eV above the valence-band top and 1.08 eV below the conduction-band bottom. (−1/−2) lies 1.38 eV above the valence-band top and 0.45 eV below the conduction-band bottom. (−2/−3) lies 1.80 eV above the valence-band top and 0.03 eV below the conduction-band bottom.", "At a charge of −3, with one unpaired electron and 47% of the atoms' spin on three Se, its 4 nearest Se (at first 2.29 Å away) move by up to 0.4 Å inwards. At a charge of −2, with two unpaired electrons and 49% of the atoms' spin on four Se, its 4 nearest Se (at first 2.29 Å away) move by up to 0.3 Å inwards. At a charge of −1, with one unpaired electron and 49% of the atoms' spin on three Se, its 4 nearest Se (at first 2.29 Å away) move by up to 0.2 Å outwards and 0.5 Å inwards. At a charge of 0, its 4 nearest Se (at first 2.29 Å away) move by up to 0.2 Å outwards and 0.6 Å inwards. At a charge of +2, one Se atom nearby moves 2.2 Å, into the empty site, and then has 3 Se at 2.39 to 2.44 Å.", "Formation energy, not settled: 2.34 eV with the Fermi level in mid-gap (1.61 eV at the valence-band top and 0.96 eV at the conduction-band bottom), under the conditions of growth that favour the defect most, with a chemical potential, counted from the element at 0 K, of −1.49 eV for Si, in equilibrium with solid SiSe₂ (structure by analogy), solid Ag₈SiSe₆ from Alexandria and solid AgSe₂ (structure by analogy). Under the conditions that favour it least, it costs 0.94 eV more. These energies put the crystal 55 meV per atom above its competing phases of other formulas, so it is taken as level with them, which narrows the chemical potentials' range or fixes them.", "At a charge of 0 the defect can capture an electron from the conduction-band bottom, which frees 1.08 eV. Its luminescence isn't settled, since its levels aren't, so these numbers are only for information. The atoms then move, by 3.3 amu^½ Å in mass-weighted distance, and give 0.14 eV to phonons, so the emission peaks at 0.93 eV. Of that relaxation, 0.05 eV is the correction for the cell's size, mostly for the ions' polarisation beyond it. The motion and its forces are only those within the cell. By the forces that set off that motion, the phonons' mean energy is 17 meV, and so the Huang–Rhys factor is 8.3. That makes the band 0.12 eV wide at half its height in the cold, and 0.21 eV at 300 K. The two states' parabolas cross 1.5 eV up, which is the classical barrier to capture without light. Any error in HSE06's gap passes into these energies.", "At a charge of +2, +1 and 0 at least one starting structure didn't settle, or rearranged the whole cell, and is left out. At a charge of −2 or above, the vacancy's holes can bond the anions around it in many ways. So further starting structures brought those anions together, or moved one towards the empty site. The most promising new structures, if any, were also relaxed in r²SCAN+rVV10, and count where it finds them clearly lower. A still lower one isn't ruled out. The spin isn't settled, since with two unpaired electrons the charge of 0 lies only about 0.01 eV higher than with none; and with three unpaired electrons the charge of −1 lies only about 0.08 eV higher than with one; and with no unpaired electrons the charge of −2 lies only about 0.02 eV higher than with two. That near the conduction-band bottom, and at so high a charge, (−2/−3) may not lie in the gap at all, given the error of the correction for the cell's size.", "These further numbers aren't settled. Another state at a charge of +1 isn't counted, since the whole cell rearranged. If it is counted, then by r²SCAN+rVV10's own states, at +2, +1, 0, −1, −2, −3 and −4, (+2/+1) lies 0.37 eV above the valence-band top, and (+1/0) lies 0.54 eV above the valence-band top.", "Each charge's spin was chosen at a k-point that splits degenerate levels, and in PBEsol unless another came close there, so a higher one may be the true one. At a charge of +2 it has in effect become Se on Si's site beside a vacancy of Se. No barrier to that change was calculated, so a plain vacancy may persist, with other levels. Only the nearest neighbours are listed, so longer bonds may be left out."], "on_the_method": {"known_error": "This sort of defect wasn't checked systematically, but donors' levels deeper than 0.1 eV were 0.4 eV from measured ones on average, and anion vacancies' 0.6 eV; formation energies were 0.5 eV off for Schottky and Frenkel pairs, nearly all in halides, and a like calculation of neutral oxygen vacancies was 0.8 eV off."}}, "run_times": {"this_property": ["Our DFT code, r²SCAN single point, 2 runs (8 atoms): 7 s (75 k-points) and 11 s (200 k-points) on 4 vCPUs (AMD EPYC).", "Our DFT code, r²SCAN single point with band energies, 3 runs (8 atoms, 75 k-points): from 8 s (bands at 10 k-points) to 17 s (bands at 50 k-points) on 4 vCPUs (AMD EPYC), summing to 35 s.", "Our DFT code, HSE06 single point with band energies (8 atoms, 75 k-points, bands at 2 k-points): 55 s on 16 vCPUs (AMD EPYC).", "Our DFT code, r²SCAN single point with band energies (8 atoms, 5×5×5 k-mesh, bands at 4 k-points): 5 s on 4 vCPUs (AMD EPYC 9R45).", "Our DFT code, r²SCAN DFPT Γ-point phonons, permittivity and Born charges with their ground state (8 atoms, 147 k-points, further k-points of its own for the field's response): 2.2 min on 4 vCPUs (Intel Xeon 6975P-C).", "pydefect, finite-size charge corrections, 47 runs: 2 to 3 s each on 4 vCPUs (AMD EPYC), summing to 2.2 min.", "Its runs, timed or not, include those on the perfect crystal, and any on an element, but not those behind its hull of competing phases."]}}